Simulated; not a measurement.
{"material": "Pnnm PtGe₂(010) on R-3m Pt₂Te₃(0001)", "family": "joints between two conductors", "design": {"substrate": "Pt2Te3", "film": "PtGe2", "fit": 1}, "method": "One abrupt interface between two stoichiometric slabs in vacuum, at 0 K, with the film strained to the substrate. Indices are on the axes of each space group's standard setting. Each crystal was relaxed beforehand in r²SCAN+rVV10 in VASP. The learned potential PET-MAD ranked its faces and endings, and with D3 chose the arrangement, and but for magnetic metals and some other magnets set the film's thinning and inner displacements and each slab's far face, which DFT holds as they are. r²SCAN+rVV10 in our DFT code (PAW, 480 eV, dipole correction) relaxed up to 6 Å on each side of the interface, and the same atoms of each slab alone, for up to three pairs of endings. The values are those of the pair with the highest work of separation less the cost of its two cuts, which is the potential's less what the bare slabs gain in DFT.", "check_against_measurements": {"summary": "The works were compared with published values for 30 pairs. The 6 pairs of solid elements, whose values rest on estimated surface energies, were 0.27 J/m² off (root mean square), but the 24 of a metal on a carbide, nitride or boride, mostly measured as liquid drops and then raised by 28% (the median by which the solid metals' calculated surface energies exceed their liquids' measured surface tensions), were 1.3 J/m² too high on average, and their differences hardly beat predicting none (1.15 against 1.26 J/m²). The work functions of 41 faces, nearly all of elements, were 0.31 eV off, and 0.11 eV too low on average. Works between other compounds, and the distance, are unchecked. About a fifth of the library was added after this comparison: most of its magnets, ordered alloys and semimetals, every crystal of over 24 atoms, and those with Pr, Nd or a noble gas.", "properties": {"work of separation": {"bar": "missed, with an error in a change of 1.18 J/m², against a bar of 0.45 and 1.44 for predicting no change", "least_change_taken_as_resolved": "1.45 J/m²"}, "contact potential": {"bar": "missed, with an error in a change of 0.41 eV, against a bar of 0.30 and 0.82 for predicting no change", "least_change_taken_as_resolved": "0.45 eV"}}}, "warnings": ["Nothing tests how far the two crystals would react in time, or whether this interface could be grown. Other faces, endings or oxygen contents can give very different values."], "substrate": {"formula": "Pt2Te3", "space_group": "R-3m", "lattice_lengths_A": [4.014, 4.014, 51.778], "face": "(0001)", "cells_in_the_ending": 1, "outer_planes_before_relaxing": "Te, Pt at 1.4 Å, Te at 2.7 Å", "on_the_relaxed_bare_face": "each element's outermost atom lies at a depth of 0.0 Å for Te and 1.4 Å for Pt", "bare_work_function_eV": 4.67}, "film": {"formula": "PtGe2", "space_group": "Pnnm", "lattice_lengths_A": [5.759, 6.216, 2.939], "face": "(010)", "cells_in_the_ending": 1, "outer_planes_before_relaxing": "Ge, Pt at 0.8 Å, Ge at 1.6 Å", "on_the_relaxed_bare_face": "each element's outermost atom lies at a depth of 0.0 Å for Ge and 0.9 Å for Pt", "note": "The lattice lengths are the unstrained crystal's, and the bare levels the strained film's.", "bare_work_function_eV": 4.75}, "fit": "5 cells of PtGe₂(010) on 6 of Pt₂Te₃(0001), with [10-2] along [1-210], in 83.7 Å² and 120 atoms; the film is strained by +1.7% and −2.7% in the plane and +0.5% along its normal", "values": {"work_of_separation_J_per_m2": 0.82, "shortest_distance_across_A": 2.71, "contact_potential_eV": 0.09}, "standard_errors": {}, "definitions": {"work_of_separation_J_per_m2": "The energy to part the interface into two relaxed slabs, with the film still strained.", "shortest_distance_across_A": "The shortest distance between an atom of the substrate and one of the film.", "contact_potential_eV": "The film's work function less the substrate's, on the bare faces that join."}, "search": ["the learned potential PET-MAD, with D3's dispersion, relaxed 32 placings, and has a work of separation of 0.85 J/m² for this one", "Pt₂Te₃ ends, before relaxing and in one cell of its face, in Te, Pt at 1.4 Å, Te at 2.7 Å", "PtGe₂ ends, before relaxing and in one cell of its face, in Ge, Pt at 0.8 Å, Ge at 1.6 Å"], "other_endings": [], "bonding": "shortest distance across 2.71 Å (Ge–Te, the film's atom first); contacts within 1.17 times their covalent radii and 0.7 Å of both atoms' shortest: Ge–Te 6.0 per nm² at 2.71–2.94 Å, Pt–Te 2.4 per nm² at 2.88–3.04 Å", "structure": {"cell_A": [[-8.027, 0.0, 0.0], [2.007, -10.428, 0.0], [0.0, 0.0, 43.2]], "symbols": "Te Pt Te Te Pt Pt Te Te Pt Te Te Pt Te Te Pt Pt Te Te Pt Te Te Pt Te Te Pt Pt Te Te Pt Te Te Pt Te Te Pt Pt Te Te Pt Te Te Pt Te Te Pt Pt Te Te Pt Te Te Pt Te Te Pt Pt Te Te Pt Te Ge Pt Ge Ge Pt Ge Ge Pt Ge Ge Pt Ge Ge Pt Ge Ge Pt Ge Ge Pt Ge Ge Pt Ge Ge Pt Ge Ge Pt Ge Ge Pt Ge Ge Pt Ge Ge Pt Ge Ge Pt Ge Ge Pt Ge Ge Pt Ge Ge Pt Ge Ge Pt Ge Ge Pt Ge Ge Pt Ge", "substrate_atoms": 60, "positions_from_the_learned_potential_A": [[-4.02, -4.64, 7.6], [-2.02, -5.8, 9.0], [-4.02, -6.96, 10.38], [-4.01, -4.63, 13.07], [-2.01, -5.79, 14.28], [-2.01, -3.48, 15.74], [-4.01, -4.63, 16.95], [-1.93, -5.74, 19.55], [-4.01, -6.93, 20.89], [-3.98, -4.65, 22.33], [-6.03, -1.16, 7.6], [-4.02, -2.32, 9.0], [-6.03, -3.48, 10.38], [-6.02, -1.16, 13.07], [-4.01, -2.32, 14.28], [-4.01, -0.0, 15.74], [-6.02, -1.16, 16.95], [-4.03, -2.33, 19.61], [-6.07, -3.47, 20.97], [-6.07, -1.18, 22.37], [-0.01, -4.64, 7.6], [-6.03, -5.8, 9.0], [-0.01, -6.96, 10.38], [0.0, -4.63, 13.07], [-6.02, -5.79, 14.28], [-6.02, -3.48, 15.74], [-0.0, -4.63, 16.95], [-6.02, -5.77, 19.59], [0.04, -6.94, 20.96], [0.03, -4.6, 22.49], [-2.02, -1.16, 7.6], [-0.01, -2.32, 9.0], [-2.02, -3.48, 10.38], [-2.01, -1.16, 13.07], [0.0, -2.32, 14.28], [-0.0, -0.0, 15.74], [-2.01, -1.16, 16.95], [-0.05, -2.29, 19.58], [-1.99, -3.48, 21.01], [-2.03, -1.2, 22.42], [-2.02, -8.12, 7.6], [-0.01, -9.27, 9.0], [-4.02, -0.0, 10.38], [-2.01, -8.11, 13.07], [0.0, -9.27, 14.28], [-0.0, -6.95, 15.74], [-2.01, -8.11, 16.95], [0.03, -9.27, 19.57], [-4.0, -0.01, 20.98], [-2.01, -8.07, 22.21], [-6.03, -8.12, 7.6], [-4.02, -9.27, 9.0], [-0.01, -0.0, 10.38], [-6.02, -8.11, 13.07], [-4.01, -9.27, 14.28], [-4.01, -6.95, 15.74], [-6.02, -8.11, 16.95], [-4.02, -9.29, 19.59], [1.99, -10.42, 20.98], [-6.05, -8.13, 22.43], [-4.29, -0.31, 35.6], [-6.64, -0.57, 34.66], [-7.03, -3.0, 33.99], [-4.04, -10.28, 32.39], [0.35, -3.69, 31.63], [-7.33, -1.29, 30.82], [-4.37, -0.26, 29.35], [-6.72, -0.6, 28.49], [-7.05, -3.02, 27.66], [-4.08, -10.3, 26.2], [0.5, -3.85, 25.34], [-7.34, -1.44, 24.78], [-2.28, -2.4, 35.6], [-4.63, -2.66, 34.66], [-5.03, -5.08, 33.99], [-4.04, -1.93, 32.39], [-5.67, -5.77, 31.63], [-5.33, -3.38, 30.82], [-2.3, -2.29, 29.29], [-4.67, -2.64, 28.49], [-5.02, -5.06, 27.79], [-3.96, -1.89, 26.18], [-5.5, -5.84, 25.51], [-5.17, -3.46, 24.68], [-4.29, -8.65, 35.6], [1.39, -8.91, 34.66], [-1.01, -0.91, 33.99], [-6.05, -8.19, 32.39], [-1.66, -1.6, 31.63], [0.69, -9.64, 30.82], [-4.33, -8.62, 29.34], [1.35, -8.92, 28.54], [-1.06, -0.89, 27.62], [-6.03, -8.2, 26.26], [-1.71, -1.31, 25.23], [0.61, -9.35, 24.62], [-6.3, -6.57, 35.6], [-0.62, -6.83, 34.66], [-1.01, -9.25, 33.99], [-0.03, -6.11, 32.39], [-1.66, -9.94, 31.63], [-1.31, -7.55, 30.82], [-6.33, -6.51, 29.33], [-0.65, -6.82, 28.51], [-1.04, -9.26, 27.83], [0.11, -6.13, 26.21], [-1.76, -9.88, 25.55], [-1.33, -7.54, 24.74], [-0.28, -4.48, 35.6], [-2.63, -4.74, 34.66], [-3.02, -7.17, 33.99], [-2.04, -4.02, 32.39], [-3.67, -7.86, 31.63], [-3.32, -5.46, 30.82], [-0.28, -4.4, 29.3], [-2.62, -4.68, 28.49], [-3.04, -7.13, 27.82], [-1.9, -3.84, 26.13], [-3.67, -7.9, 25.55], [-3.14, -5.53, 24.77]], "relaxed_positions_A": [[-4.02, -4.64, 7.6], [-2.02, -5.8, 9.0], [-4.02, -6.96, 10.38], [-4.01, -4.63, 13.07], [-2.01, -5.79, 14.28], [-2.01, -3.48, 15.74], [-4.01, -4.63, 16.95], [-1.93, -5.76, 19.55], [-4.0, -6.94, 20.9], [-3.98, -4.65, 22.31], [-6.03, -1.16, 7.6], [-4.02, -2.32, 9.0], [-6.03, -3.48, 10.38], [-6.02, -1.16, 13.07], [-4.01, -2.32, 14.28], [-4.01, 0.0, 15.74], [-6.02, -1.16, 16.95], [-4.04, -2.35, 19.59], [-6.07, -3.5, 20.96], [-6.06, -1.21, 22.35], [-0.01, -4.64, 7.6], [-6.03, -5.8, 9.0], [-0.01, -6.96, 10.38], [0.0, -4.63, 13.07], [-6.02, -5.79, 14.28], [-6.02, -3.48, 15.74], [0.0, -4.63, 16.95], [-6.02, -5.8, 19.58], [0.04, -6.96, 20.97], [0.0, -4.61, 22.45], [-2.02, -1.16, 7.6], [-0.01, -2.32, 9.0], [-2.02, -3.48, 10.38], [-2.01, -1.16, 13.07], [0.0, -2.32, 14.28], [0.0, 0.0, 15.74], [-2.01, -1.16, 16.95], [-0.05, -2.31, 19.57], [-1.98, -3.48, 20.99], [-2.03, -1.21, 22.39], [-2.02, -8.12, 7.6], [-0.01, -9.27, 9.0], [-4.02, -0.0, 10.38], [-2.01, -8.11, 13.07], [0.0, -9.27, 14.28], [0.0, -6.95, 15.74], [-2.01, -8.11, 16.95], [0.02, -9.28, 19.58], [-4.0, -0.03, 20.97], [-2.0, -8.08, 22.21], [-6.03, -8.12, 7.6], [-4.02, -9.27, 9.0], [-0.01, -0.0, 10.38], [-6.02, -8.11, 13.07], [-4.01, -9.27, 14.28], [-4.01, -6.95, 15.74], [-6.02, -8.11, 16.95], [-4.03, -9.3, 19.58], [1.99, -10.44, 20.99], [-6.02, -8.14, 22.41], [-4.3, -0.33, 35.59], [-6.65, -0.59, 34.66], [-7.04, -3.02, 33.99], [-4.06, -10.3, 32.39], [0.33, -3.71, 31.63], [-7.35, -1.32, 30.81], [-4.37, -0.27, 29.34], [-6.72, -0.62, 28.5], [-7.05, -3.02, 27.68], [-4.04, -10.3, 26.25], [0.47, -3.78, 25.34], [-7.3, -1.38, 24.8], [-2.29, -2.42, 35.59], [-4.65, -2.68, 34.66], [-5.04, -5.1, 33.99], [-4.06, -1.96, 32.39], [-5.69, -5.8, 31.63], [-5.34, -3.4, 30.81], [-2.3, -2.3, 29.28], [-4.67, -2.65, 28.49], [-5.02, -5.07, 27.81], [-3.95, -1.92, 26.19], [-5.53, -5.82, 25.54], [-5.19, -3.44, 24.7], [-4.3, -8.67, 35.59], [1.37, -8.93, 34.66], [-1.02, -0.93, 33.99], [-6.06, -8.21, 32.39], [-1.67, -1.63, 31.63], [0.68, -9.66, 30.81], [-4.33, -8.63, 29.34], [1.36, -8.93, 28.54], [-1.06, -0.87, 27.66], [-6.04, -8.16, 26.29], [-1.68, -1.31, 25.25], [0.64, -9.36, 24.66], [-6.31, -6.59, 35.59], [-0.63, -6.85, 34.66], [-1.02, -9.28, 33.99], [-0.04, -6.13, 32.39], [-1.67, -9.97, 31.63], [-1.33, -7.57, 30.81], [-6.34, -6.52, 29.33], [-0.67, -6.83, 28.5], [-1.03, -9.24, 27.86], [0.08, -6.08, 26.22], [-1.73, -9.89, 25.59], [-1.35, -7.54, 24.79], [-0.29, -4.5, 35.59], [-2.64, -4.76, 34.66], [-3.03, -7.19, 33.99], [-2.05, -4.04, 32.39], [-3.68, -7.88, 31.63], [-3.33, -5.49, 30.81], [-0.28, -4.42, 29.3], [-2.63, -4.69, 28.49], [-3.05, -7.13, 27.84], [-1.92, -3.86, 26.15], [-3.69, -7.92, 25.59], [-3.19, -5.53, 24.81]], "largest_force_eV_per_A": 0.038}, "run_times": ["structure search with the learned potential PET-MAD and D3 (120 atoms): 124 s on 16 vCPUs (AMD EPYC).", "r²SCAN+rVV10 relaxation of a slab in our DFT code, 3 runs (60 to 120 atoms): 39 to 220 s each on 16 vCPUs (AMD EPYC).", "r²SCAN+rVV10 single point of a slab in our DFT code, 3 runs (60 to 120 atoms): 50 to 313 s each on 16 vCPUs (AMD EPYC, Intel Xeon)."]}